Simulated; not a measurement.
{"formula": "Ba2AlSnS5", "space_group": "Cmc2_1", "property": "phonon spectrum", "method": {"name": "harmonic phonons by finite displacements in r²SCAN+rVV10", "program": "Our DFT code for the forces and phonopy 4.13 for the interpolation, with our own scripts for the force constants and sums", "known_error": "In our tests of r²SCAN, 11 of 136 crystals with a measured structure had an imaginary mode, and in 7 crystals whose lowest mode was at 20i to 73i cm⁻¹, VASP's lay within 9 cm⁻¹ of it."}, "notes": ["The force constants are from frozen waves at 6 distinct wavevectors, on a superlattice that is at least 8 Å across.", "The electrons are smeared by 0.15 eV, which weakens any anomaly that comes from the Fermi surface.", "The zone's boundary is listed only where a wave doubles the cell.", "The k-points can move a metal's low modes far: in our tests a denser mesh raised one by half in one metal, and made a large imaginary one real in another.", "The spectrum is that of this magnetic state, and weak moments that the real metal lacks could hide an instability.", "The dispersion's lines are in the reciprocal axes of the conventional cell, and run from Γ up to the wave that doubles the primitive cell. A point with * is interpolated, which is least sure for the lowest branches, and can make a real mode imaginary. On a superlattice under 10 Å across, a low mode with * can be off by half or more, as one was in our test of HfVGe.", "A negative frequency is an imaginary one.", "Wavevectors q are in the reciprocal axes of the conventional cell. After ≡ comes the shortest equivalent one.", "The values leave out spin–orbit coupling."], "caution": "Some of these results are doubtful; see the notes after them.", "structure": {"cell": {"a": 4.007, "b": 17.996, "c": 12.853}, "sites": [["Ba", "4a", 0, 0.1134, 0], ["Ba", "4a", 0, 0.1308, 0.363], ["Al", "4a", 0, 0.4434, 0.2538], ["Sn", "4a", 0, 0.2097, 0.6547], ["S", "4a", 0, 0.0376, 0.6622], ["S", "4a", 0, 0.289, 0.0177], ["S", "4a", 0, 0.3208, 0.3032], ["S", "4a", 0, 0.3478, 0.6791], ["S", "4a", 0, 0.4971, 0.9045]], "relaxed_in": "r²SCAN+rVV10", "starting_structure": "a calculated one from the Alexandria database"}, "values": {"has_imaginary_modes": true, "most_imaginary_frequency_cm-1": -119, "most_imaginary_at": "q = (1/2, 1/2, 0)", "highest_frequency_cm-1": 480, "optical_frequencies_at_gamma_cm-1": [37, 49, 52, 54, 55, 66, 66, 73, 76, 78, 85, 86, 88, 89, 95, 98, 100, 103, 112, 112, 129, 140, 147, 149, 172, 179, 182, 187, 187, 187, 194, 196, 198, 205, 207, 221, 229, 234, 241, 250, 254, 282, 282, 303, 305, 332, 332, 392, 397, 468, 480], "frequencies_at_zone_boundary_cm-1": {"q = (1/2, 1/2, 0)": [-119, -115, 56, 56, 62, 63, 68, 70, 75, 77, 78, 81, 81, 85, 95, 103, 108, 109, 116, 117, 121, 137, 139, 141, 154, 155, 162, 165, 173, 175, 182, 185, 190, 195, 216, 217, 217, 218, 231, 232, 244, 244, 245, 247, 265, 265, 317, 317, 357, 360, 367, 367, 451, 451], "q = (1/2, 1/2, 1/2)": [-113, -113, 57, 57, 62, 62, 68, 68, 73, 73, 80, 80, 85, 85, 96, 96, 112, 112, 116, 116, 126, 126, 140, 140, 156, 156, 164, 164, 173, 173, 183, 183, 192, 192, 216, 216, 218, 218, 232, 232, 244, 244, 246, 246, 265, 265, 317, 317, 358, 358, 367, 367, 451, 451], "q = (1, 0, 0) ≡ (0, 1, 0)": [16, 28, 43, 44, 45, 46, 52, 56, 58, 67, 68, 68, 74, 76, 76, 86, 96, 96, 99, 101, 102, 109, 112, 123, 145, 146, 147, 166, 177, 182, 185, 187, 187, 190, 197, 200, 205, 205, 216, 225, 234, 243, 247, 265, 279, 282, 303, 304, 332, 332, 394, 407, 467, 480], "q = (1, 0, 1/2) ≡ (0, 1, 1/2)": [23, 23, 46, 46, 51, 51, 55, 55, 59, 59, 68, 68, 81, 81, 82, 82, 90, 90, 99, 99, 112, 112, 114, 114, 145, 145, 152, 152, 182, 182, 186, 186, 187, 187, 199, 199, 205, 205, 221, 221, 238, 238, 256, 256, 280, 280, 304, 304, 332, 332, 400, 400, 475, 475], "q = (0, 0, 1/2)": [26, 26, 36, 36, 45, 45, 58, 58, 64, 64, 65, 65, 81, 81, 83, 83, 99, 99, 100, 100, 113, 113, 120, 120, 145, 145, 160, 160, 182, 182, 187, 187, 187, 187, 197, 197, 206, 206, 225, 225, 241, 241, 251, 251, 281, 281, 305, 305, 332, 332, 393, 393, 475, 475]}, "dispersion_cm-1": {"(ζ, 0, 0)": {"ζ = 0": [0, 0, 0, 37, 49, 52, 54, 55, 65, 66, 73, 76, 78, 85, 87, 88, 89, 95, 98, 100, 103, 112, 112, 129, 140, 147, 149, 172, 179, 182, 187, 187, 187, 194, 196, 198, 205, 207, 221, 229, 234, 241, 250, 254, 282, 282, 303, 305, 332, 332, 392, 397, 468, 480], "ζ = 1/2*": [-117, -117, 57, 57, 62, 62, 67, 71, 75, 76, 79, 80, 81, 85, 94, 103, 109, 111, 114, 117, 121, 137, 138, 143, 152, 157, 162, 165, 173, 175, 182, 184, 190, 195, 216, 217, 218, 218, 231, 232, 243, 245, 245, 247, 265, 265, 317, 317, 357, 360, 367, 367, 451, 451], "ζ = 1": [16, 28, 43, 44, 45, 46, 52, 56, 58, 67, 68, 68, 74, 76, 76, 86, 96, 96, 99, 101, 102, 109, 112, 123, 145, 146, 147, 166, 177, 182, 185, 187, 187, 190, 197, 200, 205, 205, 216, 225, 234, 243, 247, 265, 279, 282, 303, 304, 332, 332, 394, 407, 467, 480]}, "(0, ζ, 0)": {"ζ = 0": [0, 0, 0, 37, 49, 52, 54, 55, 65, 66, 73, 76, 78, 85, 87, 88, 89, 95, 98, 100, 103, 112, 112, 129, 140, 147, 149, 172, 179, 182, 187, 187, 187, 194, 196, 198, 205, 207, 221, 229, 234, 241, 250, 254, 282, 282, 303, 305, 332, 332, 392, 397, 468, 480], "ζ = 1/2*": [16, 24, 28, 33, 48, 51, 54, 55, 60, 67, 69, 74, 77, 80, 86, 86, 92, 97, 97, 100, 102, 110, 113, 125, 142, 146, 148, 171, 177, 185, 186, 187, 187, 190, 197, 199, 205, 206, 218, 226, 234, 245, 246, 261, 281, 281, 303, 304, 332, 332, 393, 402, 467, 480], "ζ = 1": [16, 28, 43, 44, 45, 46, 52, 56, 58, 67, 68, 68, 74, 76, 76, 86, 96, 96, 99, 101, 102, 109, 112, 123, 145, 146, 147, 166, 177, 182, 185, 187, 187, 190, 197, 200, 205, 205, 216, 225, 234, 243, 247, 265, 279, 282, 303, 304, 332, 332, 394, 407, 467, 480]}, "(0, 0, ζ)": {"ζ = 0": [0, 0, 0, 37, 49, 52, 54, 55, 65, 66, 73, 76, 78, 85, 87, 88, 89, 95, 98, 100, 103, 112, 112, 129, 140, 147, 149, 172, 179, 182, 187, 187, 187, 194, 196, 198, 205, 207, 221, 229, 234, 241, 250, 254, 282, 282, 303, 305, 332, 332, 392, 397, 468, 480], "ζ = 1/4*": [13, 19, 23, 36, 49, 53, 53, 56, 64, 65, 68, 74, 77, 83, 85, 86, 95, 97, 99, 100, 107, 113, 115, 126, 142, 148, 150, 169, 180, 182, 186, 187, 187, 191, 196, 198, 205, 207, 222, 227, 237, 241, 250, 253, 282, 282, 304, 305, 332, 332, 392, 395, 470, 478], "ζ = 1/2": [26, 26, 36, 36, 45, 45, 58, 58, 64, 64, 65, 65, 81, 81, 83, 83, 99, 99, 100, 100, 113, 113, 120, 120, 145, 145, 160, 160, 182, 182, 187, 187, 187, 187, 197, 197, 206, 206, 225, 225, 241, 241, 251, 251, 281, 281, 305, 305, 332, 332, 393, 393, 475, 475]}}, "density_of_states": {"bin_width_cm-1": 25, "percent_of_modes": [1, 3, 13, 12, 11, 3, 8, 11, 7, 9, 3, 2, 3, 2, 3, 2, 0, 0, 3, 0], "percent_imaginary": 2.2}, "mean_frequency_cm-1": null, "zero_point_energy_meV_per_atom": null, "vibrational_entropy_J_per_K_mol_atoms": null, "isochoric_heat_capacity_J_per_K_mol_atoms": null}, "ground_state": {"method": "r²SCAN+rVV10", "program": "our DFT code", "energy_above_hull_meV_per_atom": 75, "magnetic_order": "antiferromagnetic", "kind_of_order_is_decided_in_this_method": false}, "notes_on_the_results": {"notes": ["The imaginary modes weren't calculated again with more k-points, although too few can make one where the bands are steep.", "There are imaginary modes at 2 of the 6 wavevectors that were calculated. The lowest calculated mode is 119i cm⁻¹ at q = (1/2, 1/2, 0). It has 97% of its kinetic energy on S. S moves furthest. So in r²SCAN the crystal would distort at 0 K, but that functional can invent such a mode in a magnetic metal. In our test it gave a stable ferromagnet (hcp Co) a mode of about 250i cm⁻¹ in two codes, where PBEsol has a real one at 266 cm⁻¹.", "The sums over the modes don't count as values, since they need every mode to be real. With every imaginary mode, which is 2.2% of all, taken as a real one of the same size, the sums over the zone give a mean frequency of 177 cm⁻¹, a zero-point energy of 32.9 meV per atom, and at 298 K an entropy of 34.8 and a heat capacity of 23.1 J/(K·mol of atoms). The lowest gap in the spectrum runs from 282 to 299 cm⁻¹.", "It's calculated as a metal, without LO–TO splitting, so if the real crystal has a gap, the top of each band of modes may be too low.", "The forces are those of its calculated antiferromagnetic order at 0 K.", "The remaining notes are on the crystal's structure and ground state.", "The magnetic order is undecided, since the lowest states are too close to rank with confidence. Only some starts reach its moments, and DFT often gives such a metal moments that the real one lacks, so this one's may not be real.", "The ground state's bands, in r²SCAN+rVV10, touch or overlap only slightly, and that functional can close a real gap."]}, "run_times": {"this_property": ["Our DFT code, r²SCAN+rVV10 single point, 145 runs (spin-polarised): from 54 s (36 atoms, 64 k-points) to 14 min (72 atoms, 32 k-points) on 16 vCPUs, summing to 13 h.", "phonopy, phonon spectrum and thermal properties from given force constants (18 atoms): 2 s on 4 vCPUs (AMD EPYC).", "phonopy, phonon density of states from given force constants (18 atoms): 2 s on 4 vCPUs (AMD EPYC).", "phonopy, phonon dispersion from given force constants (18 atoms): 2 s on 4 vCPUs (AMD EPYC).", "Together these used 203 vCPU-hours."]}}